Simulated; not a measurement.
{"formula": "La(CN2)Cl", "space_group": "P2_1/m", "property": "point defect", "of": {"defect": "S on Cl's site"}, "method": {"name": "HSE06 supercell at one k-point, with the atoms held where r²SCAN left them after a search in PBEsol, and corrected for its size", "program": "VASP 6.6.1, with our DFT code for the band gap and the permittivities, and pydefect 0.10.1 for the correction"}, "notes": ["Charges from +1 to −1 were calculated, in a supercell of 60 atoms whose images lie 9.7 Å apart. There, at one mean-value k-point, away from Γ, VASP relaxed eleven defect structures with PBEsol, and then, with r²SCAN, the best at each charge that the defect held. A relaxation stops, often at its first step in the second functional, once it is predicted to gain under 4 meV more in the first or 8 meV in the second, and that gain is counted. One that runs out of steps may have up to 50 meV left. The size correction (after Kumagai and Oba) uses a static permittivity of 11.7 to 17.7 by axis.", "Only the nearest neighbours are listed, so longer bonds may be left out.", "The remaining notes are on the crystal's structure and ground state.", "The gap in r²SCAN is typically 20 to 30% too narrow, by our tests."], "caution": "Some of these results are doubtful; see the notes after them.", "structure": {"cell": {"a": 5.338, "b": 4.035, "c": 7.589, "beta": 100.43}, "sites": [["La", "2e", 0.1781, 0.25, 0.236], ["C", "2e", 0.3466, 0.25, 0.8588], ["N", "2e", 0.1225, 0.25, 0.881], ["N", "2e", 0.5676, 0.25, 0.841], ["Cl", "2e", 0.7445, 0.25, 0.4567]], "relaxed_in": "r²SCAN", "starting_structure": "a measured one from the Crystallography Open Database"}, "values": {"host_band_gap_eV": 4.66, "stable_charges": [1, 0, -1], "transition_levels": [{"charges": "+1/0", "above_valence_band_eV": 0.89, "below_conduction_band_eV": 3.77}, {"charges": "0/-1", "above_valence_band_eV": 1.03, "below_conduction_band_eV": 3.63}]}, "ground_state": {"method": "r²SCAN", "program": "our DFT code", "energy_above_hull_meV_per_atom": 0, "magnetic_order": "none"}, "notes_on_the_results": {"notes": ["VASP then ran HSE06 on three of the defect's structures and on the perfect cell, with the atoms held. Those are the states that were stable in r²SCAN or might become so, and the hybrid hasn't tested any other charge. The valence-band top is the perfect cell's highest level, moved by r²SCAN's step from its k-point to the true top, and the gap of 4.7 eV is HSE06's by our DFT code.", "As the Fermi level rises through the gap, the defect's charge goes from +1 to 0, then −1. (+1/0) lies 0.89 eV above the valence-band top and 3.77 eV below the conduction-band bottom. (0/−1) lies 1.03 eV above the valence-band top and 3.63 eV below the conduction-band bottom.", "Counting from the valence-band top, the study from r²SCAN's energies, in the same gap, has (+1/0) at 0.55 eV; (0/−1) at 1.04 eV.", "At a charge of −1, it has 4 La at 2.94 to 3.04 Å, 2 C at 3.14 Å, 6 N at 3.26 to 3.50 Å and 4 Cl at 3.42 to 3.51 Å, where Cl had 4 La at 3.05 to 3.18 Å, 2 C at 3.10 Å, 6 N at 3.22 to 3.48 Å and 4 Cl at 3.36 to 3.45 Å. At a charge of 0, with one unpaired electron and 78% of the atoms' spin on one S, it has 2 C at 2.93 to 3.09 Å, 6 N at 3.02 to 3.63 Å, 4 La at 3.03 to 3.25 Å and 4 Cl at 3.36 to 3.51 Å, where Cl had 4 La at 3.05 to 3.18 Å, 2 C at 3.10 Å, 6 N at 3.22 to 3.48 Å and 4 Cl at 3.36 to 3.45 Å. At a charge of +1, it has 3 Cl at 2.08 to 3.60 Å, 3 La at 2.98 to 3.25 Å, 1 C at 3.07 Å and 5 N at 3.29 to 3.63 Å, where Cl had 4 La at 3.05 to 3.18 Å, 2 C at 3.10 Å, 6 N at 3.22 to 3.48 Å and 4 Cl at 3.36 to 3.45 Å (of which 1 La is now 3.74 Å away, 1 C is now 3.37 Å away, 1 N is now 3.57 Å away and 1 Cl is now 3.83 Å away), and lies 0.5 Å off the site, and one Cl atom has moved 0.7 Å towards the defect's site.", "Much of the conduction-band bottom lies on La, whose 4f levels r²SCAN misplaces, so the defect's levels are less sure than usual.", "The charge 0 is stable by only 0.07 eV, which is within this method's error, so it may not be stable at all. In the study in r²SCAN, the last hole at a charge of +1 is bound hardly more deeply, if at all, than one that traps itself in the perfect crystal, which gains 0.41 eV with its self-interaction avoided. So it may belong or pass to the host, and that charge may not be stable. HSE06 often makes so wide a gap too narrow, by a few tenths of an eV or, in the widest, by over 2 eV, so levels may lie further from one edge or both than is given, and one just inside the true gap may be missed."], "on_the_method": {"known_error": "Only two deep acceptors' levels were checked, which were 0.06 and 0.13 eV deeper than measured."}}, "run_times": {"this_property": ["Our DFT code, r²SCAN single point (10 atoms, 60 k-points): 7 s on 4 vCPUs (Intel Xeon 6975P-C).", "Our DFT code, HSE06 single point with band energies (10 atoms, 36 k-points, bands at 3 k-points): 48 s on 16 vCPUs (Intel Xeon).", "Our DFT code, r²SCAN single point with band energies (10 atoms, 120 k-points, bands at 4 k-points): 4 s on 4 vCPUs (AMD EPYC).", "Our DFT code, r²SCAN DFPT Γ-point phonons, permittivity and Born charges with their ground state (10 atoms, 60 k-points, further k-points of its own for the field's response): 21 s on 16 vCPUs (AMD EPYC).", "pydefect, finite-size charge corrections, 13 runs: 2 to 4 s each on 4 vCPUs, summing to 32 s.", "Its runs, timed or not, include those on the perfect crystal, and the semilocal search for the defect's structures."]}}